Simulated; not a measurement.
{"formula": "NiCu3", "space_group": "P-6m2", "property": "Bader charges", "method": {"name": "r²SCAN, with Bader's analysis of the density", "program": "our DFT code", "known_error": "In our tests on over 100 crystals, our DFT code's and VASP's mean charges of an element differed by 0.01 e in the median, and by about 0.3 e at most, in perchlorates, where our DFT code's match a calculation with all the electrons."}, "notes": ["A Bader charge is not an oxidation state: in a salt it's usually smaller, and in an alloy it also counts how the atoms share the space.", "Our own script averages the atoms' charges, and gives any maximum of the density on a bond between two like atoms of a non-metal or metalloid to those atoms.", "Electrons between the atoms, as in an electride, count as an atom's unless the density has a maximum there."], "caution": "The crystal's structure or ground state is in some doubt; see the notes after the results.", "structure": {"cell": {"a": 2.497, "c": 8.264}, "sites": [["Ni", "1a", 0, 0, 0], ["Cu", "1b", 0, 0, 0.5], ["Cu", "2h", "1/3", "2/3", 0.247]], "relaxed_in": "r²SCAN", "starting_structure": "a calculated one from the Alexandria database"}, "values": {"mean_charges_e": {"Ni": -0.06, "Cu": 0.02}, "mean_basin_volumes_Å3": {"Ni": 11.2, "Cu": 11.1}}, "ground_state": {"method": "r²SCAN", "program": "our DFT code", "energy_above_hull_meV_per_atom": 29, "magnetic_order": "antiferromagnetic", "kind_of_order_is_decided_in_this_method": false}, "notes_on_the_results": {"notes": ["The remaining notes are on the crystal's structure and ground state.", "The magnetic order is undecided, since the lowest states are too close to rank with confidence. DFT often gives a metal weak moments that the real one lacks, so this one's may not be real."]}, "run_times": {"this_property": ["Our DFT code, r²SCAN single point with Bader charges (8 atoms, 2,704 k-points, spin-polarised): 85 s on 16 vCPUs (AMD EPYC)."]}}